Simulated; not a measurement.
{"formula": "NiPt5", "space_group": "C2/m", "property": "magnetocrystalline anisotropy and orbital moments", "method": {"name": "r²SCAN with spin–orbit coupling, in the projected form, by second variation, summed by tetrahedra", "program": "dft", "known_error": "On 20 ferromagnetic metals in our tests, given their measured structures and orders, it had the measured easy direction for 16 and the anisotropy constant within a factor of two for 10, but another order can reverse its sign. r²SCAN has no unique form for spins that can tilt. On 60 random magnets with small cells, in the DFT code but with smearing, older PAW data and coarser k-meshes, the spin–orbit part in its multicollinear form, which we trust less, differed from the projected form's by a median of 21%, and had the other sign for 6. In the projected form, second variation came within 10% of self-consistent runs for 56 of the 58 of those that had both."}, "notes": ["The anisotropy field is 2K/M, the magnetic hardness is √(K/μ₀M²), and the bound on the energy product is for a coercivity as large as that field.", "With so heavy an element, second variation can be a third off a self-consistent result.", "The anisotropy is for 0 K, and includes the dipolar energy. We haven't tested the orbital moments against measurements.", "An element's sites are numbered as they come in the structure.", "The remaining notes are on the crystal's structure and ground state.", "r²SCAN can give a metal moments that are too large, or that the real one lacks, and can choose the wrong order."], "caution": "The crystal's structure or ground state is in some doubt; see the notes after the results.", "values": {"anisotropy_constant_MJ_per_m3": 0.63, "anisotropy_energy_meV_per_magnetic_atom": 0.35, "easy_axis": "[0.56 0 1]", "hard_axis": "[−0.32 0 1]", "direction_is_clear_of_the_k_point_error": true, "anisotropy_field_T": 4.7, "magnetic_hardness_parameter": 2.66, "bound_on_the_energy_product_kJ_per_m3": 22, "spin_magnetisation_T": 0.33, "orbital_moments_μB": {"spins along [0.56 0 1]": {"Ni": 0.027, "Pt1": 0.061, "Pt2": 0.055, "Pt3": 0.051}, "spins along b": {"Ni": -0.002, "Pt1": 0.068, "Pt2": 0.053, "Pt3": 0.072}}}, "structure": {"cell": {"a": 12.042, "b": 2.758, "c": 5.493, "beta": 103.8}, "sites": [["Ni", "2a", 0, 0, 0], ["Pt", "2c", 0, 0, 0.5], ["Pt", "4i", 0.3339, 0, 0.1669], ["Pt", "4i", 0.3417, 0, 0.6783]], "relaxed_in": "r²SCAN", "starting_structure": "a calculated one from the Alexandria database"}, "ground_state": {"method": "r²SCAN", "program": "dft", "energy_above_hull_meV_per_atom": 2, "magnetic_order": "ferromagnetic", "kind_of_order_is_decided_in_this_method": false}, "notes_on_the_results": {"notes": ["Spin–orbit coupling is added to the collinear state by second variation. In r²SCAN the spin moments within atomic spheres are Ni 1.26, Pt1 0.30, Pt2 0.22, Pt3 0.32 μB. The magnetic atoms are taken to be those of Ni.", "The easiest direction is [0.56 0 1]. Spins along b cost 0.347 meV per magnetic atom more, and along [−0.32 0 1], the hardest, 0.478. The barrier between the first two is K = 0.63 MJ/m³, to within about 0.20 from the k-points and how they are summed.", "In meV per magnetic atom, the energy along b less that along [0.56 0 1] is made of +0.354 from spin–orbit coupling in second variation with smearing, −0.001 from removing the smearing and −0.006 from the dipolar fields between the atoms (without a sample's shape). Half the change in each element's spin–orbit energy is Ni +0.486, Pt −0.369. That splits what two elements cause together equally between them, and would add up to the first part if second order were exact. Here the shares add up to +0.117, which is far from it, so they are at best a rough guide to which element causes the anisotropy.", "Orbital moments are means over a site's atoms, projected on orthogonalised (Löwdin) atomic orbitals, in second variation, and positive where parallel to the atom's spin.", "The dipolar part is summed over the spin density of the run without spin–orbit coupling. It leaves out each atom's field on itself, taking an atom to be all the points that lie nearest to it.", "In its projected form, r²SCAN sees the spin density only along the direction that is being tested, so a tilt of the spins away from that direction has no exchange field.", "By the DFT code's own check, second variation's spin–orbit part may be off even in sign, through terms of higher order in the coupling or too coarse a k-mesh.", "The finest k-mesh has 12,150 points. The directions' energies are summed on it by tetrahedra, which have no smearing but converge more slowly with the k-mesh. The density, the spin and orbital moments and the elements' shares have a Gaussian smearing of 0.1 eV. The PAW data and the cutoff, of 627 eV, are the defaults of the DFT code.", "The remaining notes are on the crystal's structure and ground state.", "The magnetic order is undecided, since the lowest states are too close to rank with confidence."]}, "run_times": {"this_property": ["r²SCAN single point (6 atoms, 450 k-points, spin-polarised): 39 s on 4 vCPUs (Intel Xeon).", "NumPy and SciPy, dipolar sum over the spin density: 3 s on 4 vCPUs (Intel Xeon).", "r²SCAN single point with force-theorem magnetic anisotropy, continued from the converged state, 2 runs (6 atoms, 450 k-points, spin-polarised): 5.6 min (3,600-point k-mesh for the non-self-consistent bands) and 14 min (12,150-point k-mesh for the non-self-consistent bands) on 4 vCPUs (Intel Xeon).", "Together these used 81 vCPU-minutes."]}}